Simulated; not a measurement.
{"formula": "Bi", "space_group": "R-3m", "property": "sound speeds, the Debye temperature, and rough estimates of the thermal conductivity", "method": {"name": "Christoffel's equation for sound, starting from the crystal as relaxed in SCAN", "program": "VASP 6.6.1", "in_general": "The elastic constants, from strained cells in the ground state's own method, give the speeds and the Debye temperature. Cahill's model gives the conductivity of a glass, and Slack's formula a rough one for the crystal, with no scattering calculated and the anharmonicity guessed from Poisson's ratio. In our test on 51 measured crystals, with r²SCAN's elastic constants, Slack's was typically off by a factor of 2.6, either way. The ground state's own program gives the stresses. Our own scripts fit the elastic constants to them, and apply the published formulas."}, "structure": {"cell": {"a": 4.55, "c": 11.621}, "sites": [["Bi", "6c", 0, 0, 0.2358]], "relaxed_in": "SCAN", "starting_structure": "a measured one from the Crystallography Open Database"}, "values": {"longitudinal_sound_speed_of_a_polycrystal_in_km/s": null, "shear_sound_speed_of_a_polycrystal_in_km/s": null, "Debye_mean_of_the_sound_speeds_in_km/s": null, "highest_sound_speed_in_any_direction_in_km/s": null, "lowest_sound_speed_in_any_direction_in_km/s": null, "acoustic_impedance_of_a_polycrystal_in_MRayl": null, "Debye_temperature_from_the_elastic_constants_in_K": null, "least_lattice_thermal_conductivity_at_300_K_by_Cahill's_model_in_W/(m_K)": null, "lattice_thermal_conductivity_at_300_K_by_Slack's_formula_in_W/(m_K)": null}, "notes_on_the_results": {"notes": ["Sound, from the elastic constants by VASP's SCAN: not settled. The energy jumps in a strained cell, as it does where the electrons end in another state, so the stresses give no reliable elastic constants."]}, "run_times": {"this_calculation": ["The learned potential PET-OMat, finite-difference Hessian to precondition DFT's relaxation, 4 runs (2 atoms): 9 to 10 s each on 4 vCPUs (AMD EPYC), summing to 37 s.", "VASP, SCAN relaxation in a fixed cell for the elastic constants, 4 runs (2 atoms, 18×18×18 k-mesh): from 13 min (3 steps) to 22 min (5 steps) on 32 vCPUs, summing to 70 min.", "VASP, SCAN single point for the elastic constants (2 atoms, 18×18×18 k-mesh): 3.1 min on 16 vCPUs (AMD EPYC).", "Together these used 38 vCPU-hours."]}}